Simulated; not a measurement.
{"material": "AlN with In on 33.3% of the cation sites, as a (0001) film at +3% biaxial strain", "series": ["AlN with 16 X on cation sites, in a cell of 48 formula units, as a film at +3% strain: the element X changes", "AlN with n In on cation sites, in a cell of 48 formula units, as a film at +3% strain: the number n changes", "AlN with 16 In on cation sites, in a cell of 48 formula units, as a film: the strain changes"], "method": "Plane-wave PAW DFT in our DFT code, with static nuclei, in a neutral periodic cell of 48 formula units, Al32In16N48. Structures were searched with the learned potential PET-MAD, which also proposed the steps, and relaxed on r²SCAN+rVV10's forces at the k-point (¼, ¼, ¼). Values in r²SCAN, PBEsol and LDA are each relaxed again in that functional, on its own lattice, and HSE06's are single points on the r²SCAN+rVV10 structures. Energies, gaps and charges are taken on four k-points that include Γ, after a search for lower electronic states, which also tries spin in the main method, and in the others if the gap is narrow. A gap is between the last filled and the first empty level there, a defect's included. The smooth cutoff is centred at 570 eV, or 510 eV in HSE06. The film is a bulk cell with no surfaces, whose plane is held at this strain from the same composition's stress-free wurtzite phase (positive is tensile). Its height is free. The cations are in one fixed quasi-random arrangement. Coordinations are Hoppe's effective ones, with their weighted bond lengths. The dopants' and vacancies' sites aren't searched again in the reversed state, so it can differ in energy. Uniform reversal is a climbing elastic band on which the columns of atoms along c are held in step. The atoms are otherwise free. A barrier is its top over the starting state. That top wasn't tested for a second unstable direction, so a lower way may lie beside it. The polarisation is half the charge that a reversal moves along c, by Berry phases. Those phases, and the images' and the reversed state's energies, are at (¼, ¼, ¼). The steepest slope is the field along c at which the band's own path would run downhill throughout. Nothing is relaxed in a field, so it only estimates the intrinsic coercive field. Real films switch by nuclei and moving walls, at lower fields. The free path holds no atoms, and its barrier depends on the cell's size. It was searched with PET-MAD, on which its way between the saddles rests. The other methods have only the saddle that is highest in the main one.", "known_errors": ["The checks against measurements give mean differences, for r²SCAN+rVV10 unless another method is named. Our marks were set beforehand. A value's is in brackets, and changes between compositions or stresses have to be within 50% of their size, with 80% going the right way.", "The polarisation, against the remanent one of AlScN, AlBN, AlYN, AlGdN, GaScN and ZnMgO films: 7% off on 15 values (mark 10%); the changes are 37% off; 6 of 6 go the right way. This met our marks.", "The steepest slope of a uniform reversal's energy against its polarisation, in stress-free cells, against alloy films' coercive fields: 4.0 times as large on 9 values (mark 50%). This missed our marks. In clamped AlScN it's 6 times. Films switch by nuclei and moving walls.", "That slope's relative changes, against those of coercive fields: the changes are 39% off; 12 of 14 go the right way. This met our marks.", "Barriers have no measured values. Other dopants weren't checked, nor the effects of vacancies.", "VASP's r²SCAN+rVV10 differs by 1% on 6 barriers (of 228 meV per formula unit on average).", "In undoped crystals, on 24 barriers (of 409 meV per formula unit on average), the differences from the RPA are 3% for r²SCAN+rVV10, 4% for r²SCAN, 8% for PBEsol, 4% for LDA and 2% for HSE06.", "The free path is searched twice, the second time harder, and the lower sound one is kept. ", "Our DFT code warns that the Berry phases' mesh is coarse, but 2×2×4 k-points changed 7 polarisations by 0.2% at most.", "Another quasi-random arrangement of the dopants changed 12 uniform barriers by 4% on average, and 19 meV per formula unit at most."], "starting_state": {"r²SCAN+rVV10": {"a_A": 3.339, "c_A": 5.121, "c_over_a": 1.534, "mean_u": 0.3891, "least_and_most_buckling_of_a_column_A": [0.37, 0.68], "volume_per_cation_site_A3": 24.72, "by_element": {"Al": {"coordination": 4.0, "bond_A": 1.935, "bader_charge_e": 2.49}, "In": {"coordination": 4.0, "bond_A": 2.158, "bader_charge_e": 1.55}, "N": {"coordination": 3.7, "bond_A": 1.979, "bader_charge_e": -2.17}}, "mean_stress_in_the_plane_GPa": 10.4}, "gap_eV": {"r²SCAN+rVV10": 2.17, "HSE06": 2.92}}, "uniform_reversal": {"by the layered hexagonal structure": {"motion": "Each buckled layer flattens, and buckles the other way.", "barrier_meV_per_formula_unit": {"r²SCAN+rVV10": 333.5, "r²SCAN": 339.2, "PBEsol": 308.7, "LDA": 317.9, "HSE06": 334.6}, "polarisation_uC_per_cm2": {"r²SCAN+rVV10": 112.5, "r²SCAN": 112.4, "PBEsol": 112.2, "LDA": 114.0}, "steepest_slope_as_a_field_there_and_back_MV_per_cm": {"r²SCAN+rVV10": [28.1, 28.8], "r²SCAN": [28.3, 28.8], "PBEsol": [26.0, 26.6], "LDA": [27.0, 27.7]}, "reversed_state's_energy_meV_per_formula_unit": {"r²SCAN+rVV10": -0.1, "r²SCAN": -0.1, "PBEsol": -0.1, "LDA": -0.1}, "r²SCAN+rVV10": {"anions'_mean_travel_against_the_cations_A": 1.136, "effective_charge_of_an_anion_over_that_travel_e": -3.06, "images": {"charge_switched_uC_per_cm2": [0.0, 6.9, 17.1, 32.8, 54.7, 82.0, 113.0, 143.2, 170.3, 192.3, 208.0, 218.1, 225.0], "energy_meV_per_formula_unit": [0.0, 14.8, 56.9, 124.6, 213.5, 297.8, 334.0, 299.6, 216.5, 126.8, 57.7, 15.1, -0.1], "largest_force_left_eV_per_A": 0.07}}, "top": {"r²SCAN+rVV10": {"a_A": 3.339, "c_A": 4.65, "c_over_a": 1.393, "mean_u": 0.5005, "least_and_most_buckling_of_a_column_A": [-0.01, 0.01], "volume_per_cation_site_A3": 22.45, "by_element": {"Al": {"coordination": 3.7, "bond_A": 1.893, "bader_charge_e": 2.51}, "In": {"coordination": 4.1, "bond_A": 2.115, "bader_charge_e": 1.63}, "N": {"coordination": 3.5, "bond_A": 1.94, "bader_charge_e": -2.21}}, "mean_stress_in_the_plane_GPa": -10.3}, "gap_eV": {"r²SCAN+rVV10": 2.02, "HSE06": 2.76}}}}, "lowest_free_path_found": {"search": "PET-MAD relaxed 10 paths, towards 1 reversed state. The one that was kept, by its r²SCAN+rVV10 top, began as the route by the layered hexagonal structure, taken by single columns. It has 20 high summits in PET-MAD, of which r²SCAN+rVV10 refined 1.", "barrier_meV_per_formula_unit": {"r²SCAN+rVV10": 82.2, "r²SCAN": 79.1, "PBEsol": 78.7, "LDA": 82.6, "HSE06": 79.1}, "r²SCAN+rVV10": {"barrier_eV_per_cell": 3.95, "barrier_over_the_lowest_uniform_one": 0.25, "columns_at_the_top": {"under a fifth of the way": 8, "on their way": 1, "over four fifths of the way": 15}}, "top": {"r²SCAN+rVV10": {"a_A": 3.339, "c_A": 5.161, "c_over_a": 1.546, "mean_u": 0.5394, "least_and_most_buckling_of_a_column_A": [-0.69, 0.71], "volume_per_cation_site_A3": 24.92, "by_element": {"Al": {"coordination": 3.9, "bond_A": 1.926, "bader_charge_e": 2.49}, "In": {"coordination": 4.0, "bond_A": 2.155, "bader_charge_e": 1.55}, "N": {"coordination": 3.6, "bond_A": 1.97, "bader_charge_e": -2.18}}, "mean_stress_in_the_plane_GPa": 8.7}, "gap_eV": {"r²SCAN+rVV10": 1.94, "HSE06": 2.67}}}, "changes": {"from": "AlN with In on 33.3% of the cation sites, as a (0001) film at 0% biaxial strain", "the barrier to uniform reversal by the layered hexagonal structure, in meV per formula unit": {"r²SCAN+rVV10": -189.4, "r²SCAN": -180.5, "PBEsol": -185.4, "LDA": -195.3, "HSE06": -182.9, "methods_agree_on_the_sign": "yes"}, "the barrier on the lowest free path found, in meV per formula unit": {"r²SCAN+rVV10": -13.6, "r²SCAN": -10.1, "PBEsol": -15.0, "LDA": -16.6, "HSE06": -8.6, "methods_agree_on_the_sign": "yes"}, "the polarisation that reverses by the layered hexagonal structure, in μC/cm²": {"r²SCAN+rVV10": -13.2, "r²SCAN": -12.9, "PBEsol": -13.3, "LDA": -13.8, "methods_agree_on_the_sign": "yes"}}, "r²SCAN+rVV10_structure_at_the_top_by_the_layered_hexagonal_structure": {"cell_A": [[10.017, 0.0, 0.0], [0.0, 11.566, 0.0], [0.0, 0.0, 9.299]], "fractional_positions": {"Al": "0.9978 0.0149 0.9798; 0.1585 0.2469 0.9737; 0.9960 0.1627 0.2416; 0.9932 0.0057 0.4670; 0.1592 0.2482 0.4726; 0.9937 0.1657 0.7040; 0.1559 0.4113 0.7167; 0.9960 0.6749 0.2259; 0.1583 0.9268 0.2294; 0.9917 0.4986 0.4831; 0.9902 0.6660 0.7156; 0.1557 0.9224 0.7170; 0.3329 0.1682 0.2291; 0.5054 0.4100 0.2262; 0.5069 0.2483 0.4683; 0.3353 0.4953 0.9702; 0.5043 0.7422 0.9551; 0.5047 0.9230 0.2340; 0.5122 0.7511 0.4858; 0.5093 0.9134 0.7100; 0.8366 0.2468 0.9641; 0.6691 0.1627 0.2430; 0.6726 0.9990 0.4768; 0.8323 0.2486 0.4791; 0.6754 0.1612 0.7035; 0.8346 0.4121 0.7119; 0.6672 0.4992 0.9621; 0.8351 0.9233 0.2404; 0.6744 0.5007 0.4785; 0.8319 0.7526 0.4806; 0.6751 0.6682 0.7125; 0.8385 0.9207 0.7062", "In": "0.1628 0.4105 0.2253; 0.9975 0.4901 0.9646; 0.1652 0.7569 0.9717; 0.1581 0.7523 0.4714; 0.3368 0.9971 0.9753; 0.5046 0.2535 0.9754; 0.3384 0.0031 0.4720; 0.3278 0.1658 0.7221; 0.5073 0.4161 0.7184; 0.3363 0.6703 0.2211; 0.3345 0.4921 0.4717; 0.3292 0.6699 0.7206; 0.6684 0.0003 0.9710; 0.8327 0.4095 0.2261; 0.8275 0.7574 0.9672; 0.6702 0.6697 0.2261", "N": "0.9932 0.0054 0.2349; 0.1605 0.2309 0.2326; 0.9959 0.1671 0.4764; 0.1473 0.4091 0.4783; 0.9985 0.0051 0.7125; 0.1472 0.2520 0.7148; 0.9971 0.1730 0.9698; 0.1796 0.4046 0.9653; 0.9972 0.5184 0.2366; 0.1508 0.7608 0.2233; 0.9816 0.6580 0.4915; 0.1514 0.9303 0.4560; 0.9968 0.4971 0.7122; 0.1455 0.7628 0.7200; 0.9956 0.6627 0.9516; 0.1488 0.9329 0.9910; 0.3393 0.0014 0.2274; 0.5041 0.2456 0.2359; 0.3329 0.1868 0.4628; 0.5209 0.4091 0.4684; 0.3310 0.9804 0.7206; 0.5163 0.2366 0.7075; 0.3200 0.1755 0.9884; 0.5033 0.4313 0.9750; 0.3474 0.4894 0.2129; 0.5039 0.7697 0.2274; 0.3491 0.6741 0.4733; 0.5183 0.9115 0.4883; 0.3162 0.4886 0.7297; 0.5174 0.7519 0.7140; 0.3455 0.6591 0.9686; 0.5045 0.8982 0.9562; 0.6674 0.0000 0.2402; 0.8339 0.2330 0.2370; 0.6695 0.1629 0.4701; 0.8323 0.4123 0.4826; 0.6734 0.0003 0.7079; 0.8325 0.2474 0.7064; 0.6821 0.1729 0.9764; 0.8158 0.4039 0.9560; 0.6563 0.4944 0.2263; 0.8471 0.7638 0.2399; 0.6712 0.6650 0.4808; 0.8355 0.9185 0.4748; 0.6862 0.5084 0.7147; 0.8313 0.7578 0.7084; 0.6575 0.6572 0.9583; 0.8513 0.9292 0.9726"}}, "run_times": ["one route's r²SCAN+rVV10 relaxations and elastic bands in our DFT code, with starts and steps from PET-MAD (96 atoms): 758 s on 8 vCPUs (AMD EPYC).", "a search for paths with PET-MAD, and its r²SCAN+rVV10 saddles in our DFT code, 2 runs (96 atoms): 3,655 to 3,775 s each on 16 vCPUs (AMD EPYC, Intel Xeon).", "r²SCAN+rVV10 single points in our DFT code, with a search for lower electronic states and Bader charges (96 atoms): 356 s on 8 vCPUs (AMD EPYC).", "the phases, bands and saddle relaxed again in r²SCAN, in our DFT code, with steps from PET-MAD (96 atoms): 1,095 s on 8 vCPUs (Intel Xeon).", "r²SCAN single points in our DFT code, with a search for lower electronic states (96 atoms): 62 s on 8 vCPUs (AMD EPYC).", "the phases, bands and saddle relaxed again in PBEsol, in our DFT code, with steps from PET-MAD (96 atoms): 301 s on 8 vCPUs (AMD EPYC).", "PBEsol single points in our DFT code, with a search for lower electronic states (96 atoms): 116 s on 8 vCPUs (Intel Xeon).", "the phases, bands and saddle relaxed again in LDA, in our DFT code, with steps from PET-MAD (96 atoms): 246 s on 8 vCPUs (Intel Xeon).", "LDA single points in our DFT code, with a search for lower electronic states (96 atoms): 60 s on 8 vCPUs (Intel Xeon).", "HSE06 single points in our DFT code, with a search for lower electronic states (96 atoms): 613 s on 16 vCPUs (AMD EPYC).", "r²SCAN+rVV10 single points in our DFT code, with a search for lower electronic states and Berry phases (96 atoms): 421 s on 8 vCPUs (Intel Xeon).", "r²SCAN single points in our DFT code, with a search for lower electronic states and Berry phases (96 atoms): 141 s on 8 vCPUs (AMD EPYC).", "PBEsol single points in our DFT code, with a search for lower electronic states and Berry phases (96 atoms): 90 s on 8 vCPUs (Intel Xeon).", "LDA single points in our DFT code, with a search for lower electronic states and Berry phases (96 atoms): 172 s on 8 vCPUs (Intel Xeon)."]}